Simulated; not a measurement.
{"formula": "MgSnAsP", "space_group": "Cc", "property": "lattice thermal conductivity", "of": {"temperature_K": 300}, "method": {"name": "the phonons' Boltzmann equation with three-phonon, four-phonon and isotope scattering, and wave-like tunnelling between branches, on forces from r²SCAN+rVV10", "program": "The DFT code, phono3py 4.13 and FourPhonon 1.3, with our own scripts for the force constants", "known_error": "In our test of r²SCAN near 300 K on 44 crystals that are bonded in three dimensions, it lay typically 13% above single crystals' measured values and 50% above polycrystals', and one in ten was off by a factor of 2."}, "notes": ["As and P are ordered here on sites with like surroundings, over which a real sample may mix them at random. The conductivity is the ordered model's. Scattering by disorder is left out, so the disordered alloy's may be several times lower, above all where it mixes unlike masses.", "The conductivity is a mean over directions, for the perfect lattice as it is at 0 K, whether or not that survives to this temperature.", "The force constants were fitted to the forces in 178 randomly displaced supercells, with Born charges found by perturbation theory with r²SCAN.", "The strongest bonds set the cubic forces' share, which says little of a loosely held atom.", "The carriers' medians are weighted by the heat that each mode carries, and that of the free path needn't be the product of the other two. These medians follow whichever modes still carry the heat, so more scattering can raise them.", "Branches are counted from the lowest at each wavevector.", "The phonons' mesh has 1,458 wavevectors, and a listed mode's share of the heat is that of all its equivalent wavevectors together. The modes nearest Γ also stand for the longer waves that the mesh misses, so their shares, and those of the lowest frequencies, depend on the mesh.", "Tunnelling between branches is in the conductivity, and is left out of the shares of the heat and of the medians.", "The grains' walls are taken to scatter every phonon. The values by axis within one grain have the bulk crystal's tunnelling.", "Wavevectors q are in the reciprocal axes of the conventional cell.", "The values leave out spin–orbit coupling.", "The remaining notes are on the crystal's structure and ground state.", "The gap in r²SCAN+rVV10 is typically 20 to 30% too narrow, by our tests."], "values": {"conductivity_W_per_m_K": 13, "conductivity_by_axis_W_per_m_K": {"a": 12, "b": 11, "c": 14}, "principal_conductivities_W_per_m_K": [11, 12, 15], "isotopically_pure_conductivity_W_per_m_K": 13, "conductivity_in_100_nm_grains_W_per_m_K": 5.2, "conductivity_by_axis_within_one_100_nm_grain_W_per_m_K": {"a": 5.2, "b": 4.6, "c": 5.4}, "frequency_below_which_heat_is_carried_in_100_nm_grains_cm-1": {"50%": 56, "90%": 148}, "percent_of_heat_by_the_lowest_three_branches_in_100_nm_grains": 62, "lattice_thermal_diffusivity_mm2_per_s": 9.0, "isochoric_heat_capacity_MJ_per_m3_K": 1.45, "heat_carriers": {"median_free_path_nm": 200, "median_speed_km_per_s": 2.4, "median_lifetime_ps": 80, "percent_of_heat_capacity_that_carries_half_the_heat": 0.92}, "frequency_below_which_heat_is_carried_cm-1": {"50%": 39, "90%": 93}, "percent_of_heat_by_frequency_cm-1": {"0 to 20": 15, "20 to 40": 36, "40 to 60": 28, "60 to 80": 7, "80 to 100": 4, "100 to 120": 2, "120 to 140": 2, "over 140": 5}, "percent_of_heat_by_branch": {"1": 30, "2": 32, "3": 21, "4": 3, "5": 2, "6": 2, "7 to 24": 10}, "modes_that_carry_the_most_heat": [{"branch": 3, "at": "q = (0, 1/9, 0)", "equivalent_wavevectors": 2, "frequency_cm-1": 21, "speed_km_per_s": 4.8, "lifetime_ps": 250, "percent_of_heat": 1.9}, {"branch": 3, "at": "q = (1/9, 1/9, −1/9)", "equivalent_wavevectors": 4, "frequency_cm-1": 34, "speed_km_per_s": 4.7, "lifetime_ps": 120, "percent_of_heat": 1.8}, {"branch": 3, "at": "q = (1/9, 1/9, 0)", "equivalent_wavevectors": 4, "frequency_cm-1": 34, "speed_km_per_s": 4.6, "lifetime_ps": 120, "percent_of_heat": 1.7}, {"branch": 1, "at": "q = (1/9, 1/9, 0)", "equivalent_wavevectors": 4, "frequency_cm-1": 16, "speed_km_per_s": 2.9, "lifetime_ps": 300, "percent_of_heat": 1.7}, {"branch": 3, "at": "q = (1/9, 0, −1/9)", "equivalent_wavevectors": 2, "frequency_cm-1": 29, "speed_km_per_s": 5.2, "lifetime_ps": 140, "percent_of_heat": 1.6}, {"branch": 3, "at": "q = (0, 1/9, 1/9)", "equivalent_wavevectors": 4, "frequency_cm-1": 39, "speed_km_per_s": 4.8, "lifetime_ps": 91, "percent_of_heat": 1.4}, {"branch": 2, "at": "q = (1/9, 0, 0)", "equivalent_wavevectors": 2, "frequency_cm-1": 13, "speed_km_per_s": 2.5, "lifetime_ps": 530, "percent_of_heat": 1.4}, {"branch": 1, "at": "q = (1/9, 1/9, −1/9)", "equivalent_wavevectors": 4, "frequency_cm-1": 16, "speed_km_per_s": 2.9, "lifetime_ps": 250, "percent_of_heat": 1.4}], "heat_capacity_weighted_anharmonic_linewidth_percent_of_frequency": 0.87, "cubic_forces_at_classical_thermal_displacements_percent_of_harmonic": 18, "four_phonon_percent_of_heat_carrying_phonons_scattering": 9, "tunnelling_percent_of_conductivity": 1}, "structure": {"cell": {"a": 8.455, "b": 8.457, "c": 7.181, "beta": 125.78}, "sites": [["Mg", "4a", 0, 0.1332, 0], ["Sn", "4a", 0.0102, 0.3784, 0.5001], ["As", "4a", 0.131, 0.1234, 0.7495], ["P", "4a", 0.1301, 0.3782, 0.2507]], "relaxed_in": "r²SCAN+rVV10", "starting_structure": "a calculated one from the Open Quantum Materials Database"}, "ground_state": {"method": "r²SCAN+rVV10", "program": "dft", "energy_above_hull_meV_per_atom": 2, "magnetic_order": "none"}, "notes_on_the_results": {"notes": ["The direction of the lowest principal value lies along b.", "The conductivity would be 10% higher without four-phonon scattering, and unchanged in the relaxation-time approximation.", "Our own correction for the longest sound waves, which phono3py's mesh samples poorly, gives 12% of the conductivity.", "By the fitted force constants, the lowest optical mode at Γ is 74 cm⁻¹, moving the atoms mostly along b, with 45% of its kinetic energy on Sn, 36% on As and 12% on Mg; and the lowest mode of the waves that double the cell, at q = (1/2, 1/2, 1/2), is 50 cm⁻¹, with 56% of its kinetic energy on Sn and 36% on As.", "A separate calculation of its harmonic spectrum, by frozen waves, found no imaginary mode at its own wavevectors."]}, "run_times": {"this_property": ["Drawing of randomly displaced supercells: 1 s on 4 vCPUs (AMD EPYC).", "r²SCAN+rVV10 single point, 136 runs: from 8 s to 28 s (both of those: 40 atoms, 6 k-points) on 16 vCPUs (AMD EPYC), summing to 27 min.", "r²SCAN+rVV10 single point, 46 runs (24 atoms): from 13 s to 23 s (both of those: 12 k-points) on 4 vCPUs (AMD EPYC), summing to 14 min.", "r²SCAN DFPT permittivity and Born charges with their ground state (8 atoms, 120 k-points, 420-point k-mesh for the density and further k-points of its own for the field's response): 99 s on 16 vCPUs (AMD EPYC).", "phono3py and FourPhonon, phonon Boltzmann transport with three-phonon scattering and randomly sampled four-phonon processes, after a fit of force constants to given forces (8 atoms, 1,458 three-phonon q-points): 4.5 min on 16 vCPUs (Intel Xeon).", "Together these used 9.8 vCPU-hours."]}}